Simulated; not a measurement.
{"subject": "Segregation of As in place of Si to the coincidence interface of B20 CoSi(001) with two sheets of graphene", "series": ["Guests in place of Si at the coincidence interface of B20 CoSi(001) with two sheets of graphene, in which the guest changes", "As in place of Si at the interfaces of CoSi (B20), in which the other material or the faces that meet changes"], "method": "Plane-wave PAW r²SCAN+rVV10, at a cutoff of 510 eV, with no spin–orbit coupling, zero-point energy or entropy. The periodic cell has 156 sites and one guest for every 0.77 nm² of the interface, 8.7 Å from its images. Its size is fixed, and its second interface, whose atoms are held, is 14.8 Å away across the CoSi. The learned potential PET-MAD proposed forms at the interface from 96 starts. r²SCAN+rVV10 relaxed 8 of those forms, mostly the likeliest to be lowest. The perfect crystal, in a cell of 128 sites, was searched likewise. Throughout, the perfect crystal included, the guest replaces one Si atom. It may prefer another sort of site, which isn't compared here. A guest beside a vacancy wasn't tried, and a large one may lie lower there. Nor was it tried on the sites of the C or inside that, where it may lie lower. Relaxations ran to 0.015 eV/Å, looser than the program's default, on 5 k-points with a Gaussian smearing of 0.25 eV. Each energy is a single point on 34 k-points, at a smearing of 0.15 eV, with a search for lower electronic states, extrapolated to no smearing. In those the program solves a few k-points and interpolates to the rest, which isn't its default, and the search's trials take a coarser mesh. The other cells' meshes are about as dense. The other methods are such single points on r²SCAN+rVV10's lowest structures, scaled to their own volume of CoSi: rev-vdW-DF2 (390 eV, lengths × 1.0103) and RPBE+D4 (390 eV, lengths × 0.9977). Neighbours are an element's atoms up to 1.25 times as far as its nearest. A segregation energy is a form's energy less that of the guest's lowest form in the perfect crystal, so a negative one means that the interface binds it. Whether the guest would dissolve or precipitate isn't tested.", "known_errors": "In our tests on 6 cases at interfaces, twice the area moved the lowest segregation energy by 0.04 eV on average (8% of the mean size, and at most 0.11 eV), and the change in the work of separation by 0.07 eV on average (8% of the mean size, and at most 0.18 eV). Harder searches on other potentials found a form over 0.05 eV lower, in the bulk or at the interface, in none of 20 random cases, and on the faces in 4 of 20. None of those tests had a compound wire or SiO2. ", "lab_check": "Too few measurements could be compared to pass or fail our segregation energies at interfaces. Against the only one, a loosely measured enthalpy at Al's interface with Al₂O₃, r²SCAN bound the guest too weakly, by 57% of the measured size.", "clean_interface": {"method": "r²SCAN+rVV10", "surface_cells_of_wire_and_partner": [4, 15], "angle_between_their_shortest_lattice_vectors_deg": 15.0, "wire_strain_percent": 0, "partner_principal_strains_percent": [0.8, -3.0], "wire_thickness_A": 14.8, "partner_thickness_A": 6.5, "wire_atoms_in_a_full_layer": 16, "wire_atoms_added_at_the_interface": 0, "wires_outer_layers": [{"atoms": 16, "spacing_from_the_partners_first_layer_A": 3.54}], "pairs_across_the_interface": {"Co-C": {"shortest_A": 3.15}, "Si-C": {"shortest_A": 3.19}}, "work_of_separation_J_m2": 0.43, "work_of_parting_one_layer_within_the_wire_J_m2": 3.85, "doubts": ["Some of these results are doubtful; see the notes after them."], "found_by": "learned potentials' searches over translations and the number of the wire's formula units, with the lowest forms relaxed in r²SCAN+rVV10. The orientation and termination were chosen, and the interface was kept sharp.", "notes_on_the_results": {"doubts": ["It has an electronic state 0.74 eV a cell below the one in which it was relaxed."]}}, "doubts": ["Some of these results are doubtful; see the notes after them."], "in_the_perfect_crystal": [{"form": "in place of Si", "r²SCAN+rVV10": {"site_without_the_guest": {"neighbours": "7 Co at a mean 2.35 Å and 6 Si at a mean 2.71 Å", "Voronoi_volume_A3": 10.5}, "guest_to_neighbours_A": {"Co": [2.31, 2.32, 2.32, 2.32, 2.4, 2.4, 2.4], "Si": [2.76, 2.76, 2.76, 2.76, 2.76, 2.76]}, "guest_Voronoi_volume_A3": 10.8, "largest_move_of_the_host_A": 0.05, "guest_Bader_charge_e": -0.18}}], "at_the_interface": [{"form": "in place of Si, 1.6 Å from the plane (the roomiest site)", "such_places_per_nm2": 1.31, "r²SCAN+rVV10": {"site_without_the_guest": {"neighbours": "5 Co at a mean 2.33 Å and 3 Si at a mean 2.63 Å", "Voronoi_volume_A3": 14.7}, "guest_to_neighbours_A": {"Co": [2.36, 2.37, 2.39, 2.45, 2.47], "Si": [2.75, 2.79, 2.79], "C": [3.21, 3.24, 3.34, 3.46, 3.51, 3.58, 3.82, 3.87]}, "guest_Voronoi_volume_A3": 15.9, "largest_move_of_the_host_A": 0.12, "guest_Bader_charge_e": -0.26, "segregation_energy_eV": -1.59}}, {"form": "in place of Si, 1.6 Å from the plane", "such_places_per_nm2": 1.31, "r²SCAN+rVV10": {"site_without_the_guest": {"neighbours": "5 Co at a mean 2.33 Å and 3 Si at a mean 2.63 Å", "Voronoi_volume_A3": 14.7}, "guest_to_neighbours_A": {"Co": [2.36, 2.38, 2.39, 2.45, 2.46], "Si": [2.73, 2.79, 2.8], "C": [3.16, 3.24, 3.38, 3.51, 3.63, 3.67, 3.69, 3.85]}, "guest_Voronoi_volume_A3": 16.0, "largest_move_of_the_host_A": 0.12, "guest_Bader_charge_e": -0.26, "segregation_energy_eV": -1.58}}, {"form": "in place of Si, 1.6 Å from the plane", "such_places_per_nm2": 1.31, "r²SCAN+rVV10": {"site_without_the_guest": {"neighbours": "5 Co at a mean 2.33 Å and 3 Si at a mean 2.63 Å", "Voronoi_volume_A3": 14.6}, "guest_to_neighbours_A": {"Co": [2.36, 2.38, 2.39, 2.44, 2.47], "Si": [2.75, 2.78, 2.79], "C": [3.1, 3.28, 3.3, 3.57, 3.62, 3.68, 3.82]}, "guest_Voronoi_volume_A3": 16.0, "largest_move_of_the_host_A": 0.09, "guest_Bader_charge_e": -0.26, "segregation_energy_eV": -1.57}}, {"form": "in place of Si, 1.6 Å from the plane", "such_places_per_nm2": 1.31, "r²SCAN+rVV10": {"site_without_the_guest": {"neighbours": "5 Co at a mean 2.33 Å and 3 Si at a mean 2.63 Å", "Voronoi_volume_A3": 14.6}, "guest_to_neighbours_A": {"Co": [2.35, 2.38, 2.38, 2.44, 2.46], "Si": [2.75, 2.77, 2.79], "C": [3.08, 3.28, 3.36, 3.47, 3.74, 3.77, 3.8]}, "guest_Voronoi_volume_A3": 16.0, "largest_move_of_the_host_A": 0.15, "guest_Bader_charge_e": -0.26, "segregation_energy_eV": -1.57}}, {"form": "in place of Si, 2.2 Å from the plane", "such_places_per_nm2": 1.31, "r²SCAN+rVV10": {"site_without_the_guest": {"neighbours": "6 Co at a mean 2.36 Å and 5 Si at a mean 2.74 Å", "Voronoi_volume_A3": 13.2}, "guest_to_neighbours_A": {"Co": [2.25, 2.25, 2.37, 2.42, 2.53], "Si": [2.64, 2.7, 2.97, 2.97, 3.04]}, "guest_Voronoi_volume_A3": 14.4, "largest_move_of_the_host_A": 0.09, "guest_Bader_charge_e": -0.2, "segregation_energy_eV": -0.95}}, {"form": "in place of Si, 2.2 Å from the plane", "such_places_per_nm2": 1.31, "r²SCAN+rVV10": {"site_without_the_guest": {"neighbours": "6 Co at a mean 2.36 Å and 5 Si at a mean 2.74 Å", "Voronoi_volume_A3": 13.3}, "guest_to_neighbours_A": {"Co": [2.24, 2.25, 2.36, 2.42, 2.52, 2.8], "Si": [2.64, 2.71, 2.96, 2.97, 3.03]}, "guest_Voronoi_volume_A3": 14.4, "largest_move_of_the_host_A": 0.13, "guest_Bader_charge_e": -0.2, "segregation_energy_eV": -0.95}}, {"form": "in place of Si, 3.7 Å from the plane (the tightest site)", "such_places_per_nm2": 1.31, "r²SCAN+rVV10": {"site_without_the_guest": {"neighbours": "7 Co at a mean 2.33 Å and 6 Si at a mean 2.71 Å", "Voronoi_volume_A3": 10.4}, "guest_to_neighbours_A": {"Co": [2.3, 2.31, 2.31, 2.33, 2.33, 2.4, 2.41], "Si": [2.68, 2.74, 2.76, 2.77, 2.85, 2.86]}, "guest_Voronoi_volume_A3": 10.7, "largest_move_of_the_host_A": 0.1, "guest_Bader_charge_e": -0.16, "segregation_energy_eV": -0.06}}], "lowest_form": {"segregation_energy_eV": {"r²SCAN+rVV10": -1.59, "rev-vdW-DF2": -1.42, "RPBE+D4": -1.5}, "agreement": "The methods agree on the sign. In r²SCAN+rVV10, rev-vdW-DF2 and RPBE+D4 the interface binds the guest. They span 0.17 eV, or 11% of the largest."}, "cohesion": {"method": "The cell is parted between its two materials by 13 Å of vacuum, with a dipole correction, and relaxed. The change in the work of separation is the guest's energy on the faces less that in its lowest form at the interface (Rice and Wang's measure), so a positive one strengthens it and a negative one embrittles it. This is ideal brittle parting, with no plasticity, and it matters only as far as the guest gathers there. r²SCAN+rVV10 relaxed 2 of the potential's forms on the faces. The two materials stay joined at the cell's second interface.", "lab_check": "This sort missed its lab check, of the sign of a guest's effect on adhesion. With the guest in the lowest form that counted on either face, r²SCAN (in some cases r²SCAN+rVV10) had the right sign in 12 of 13 cases where it lowers a measured adhesion, and in 6 of 11 where it raises one (3 of 11 before we found values on oxides' faces unsound, and stopped counting them). With the guest kept on the wire's face those were 9 of 13 and 9 of 11. Most of the measurements are loose, and a bare face can be far more reactive than a real one.", "doubts": ["Some of these results are doubtful; see the notes after them."], "with_the_guest_on_the_face_of_the_wire": {"form": "in place of Si, 0.3 Å beyond the outermost plane of the face of CoSi", "r²SCAN+rVV10": {"site_without_the_guest": {"neighbours": "5 Co at a mean 2.35 Å and 3 Si at a mean 2.65 Å"}, "guest_to_neighbours_A": {"Co": [2.37, 2.39, 2.39, 2.53, 2.53], "Si": [2.78, 2.83, 2.88]}, "largest_move_of_the_host_A": 0.08, "guest_Bader_charge_e": -0.29, "change_in_work_function_eV": -0.06, "segregation_energy_eV": -1.69}, "change_in_work_of_separation_eV_per_guest": {"r²SCAN+rVV10": -0.1, "rev-vdW-DF2": -0.11, "RPBE+D4": -0.08}, "at_this_coverage": {"r²SCAN+rVV10": {"J_m2": -0.02, "percent_of_the_clean_work": -4.9}}, "agreement": "The methods agree on the sign. In r²SCAN+rVV10, rev-vdW-DF2 and RPBE+D4 it lowers the work of this parting, which may not be the easiest. They span 0.03 eV, or 27% of the largest."}, "with_the_guest_on_the_face_of_the_other_material": "No form there counted, so there's no value, though that parting may be the easier one.", "notes_on_the_results": {"doubts": ["In r²SCAN+rVV10 and RPBE+D4, on the faces, the cell without the guest is magnetic, which may be an artefact."]}}, "structure": {"about": "The lowest form at the interface, relaxed in r²SCAN+rVV10, in Å, from the guest outwards. The interface is normal to z.", "cell": [[8.749, 0.0, 0.0], [0.0, 8.749, 0.0], [1.906, 1.47, 21.306]], "atoms": "As 0.00 0.00 0.00; Co 0.82 2.20 -0.24; Co 2.14 -0.01 -1.04; Co 0.79 -2.24 -0.24; Co -0.09 0.89 -2.28; Co -2.24 -0.02 -1.04; Si -1.42 -2.19 -0.86; Si -1.41 2.25 -0.84; Si 0.78 -1.33 -2.33; C 0.84 -0.38 3.07; C 0.44 0.97 3.06; C -0.14 -1.36 3.05; C -0.91 1.37 3.05; C -1.49 -0.97 3.02; C -1.89 0.39 3.02; Co -1.35 -1.27 -3.19; Si 2.98 -2.16 -0.82; Si 2.99 2.23 -0.82; C 2.19 -0.78 3.03; C 1.42 1.95 3.02; Si 2.15 0.87 -3.13; Si 0.79 3.05 -2.33; Si -2.22 0.88 -3.13; C 0.25 -2.72 3.02; Co -3.58 2.16 -0.22; Co -0.09 -3.48 -2.33; Co -3.59 -2.22 -0.23; C -1.31 2.72 3.02; C -2.47 -1.95 2.98; Si -0.02 4.34 -0.22; C 2.78 1.55 3.00; C 3.17 0.20 3.01; Si -4.39 -0.03 -0.21; C -3.24 0.78 2.98; Si -3.59 -1.33 -2.33; C 2.59 -2.13 3.01; Si -0.04 0.05 -4.51; Co 3.03 -1.27 -3.20; C 1.03 3.30 3.01; C 1.61 -3.11 3.00; Co -1.35 3.10 -3.20; C -0.33 3.70 3.02; C -0.72 -3.70 3.01; C -2.08 -3.30 3.00; Co 2.14 -4.37 -1.04; Co -2.25 -4.38 -1.05; Co 0.83 2.18 -4.47; Co 0.83 -2.18 -4.48; C -2.66 3.11 2.98; C -3.83 -1.55 2.98; Co -4.46 0.90 -2.32; C -3.64 2.14 2.96; Si 2.15 -3.50 -3.14; Si -2.23 -3.50 -3.15; Si -3.59 3.05 -2.33; Co 3.03 3.10 -3.20; C 3.75 2.53 2.97; C 4.53 -0.20 2.99; C 3.94 -2.53 2.99; C 2.00 4.28 3.00; Co 2.10 0.00 -5.38; Co -2.27 0.00 -5.38; Si -1.41 -2.14 -5.33; C 3.36 3.88 2.98; Si -1.41 2.23 -5.33; Co -3.55 -2.18 -4.48; Co -3.55 2.19 -4.48; Co -4.47 -3.47 -2.33; Si 4.35 4.34 -0.22; C -3.06 4.47 2.99; Si -0.04 -4.33 -4.53; Si -4.41 0.05 -4.52; C -0.49 0.09 6.31; C 0.87 -0.31 6.32; Si 2.97 -2.14 -5.33; Si 2.97 2.23 -5.33; C -0.88 1.44 6.29; C -1.46 -0.89 6.30; C 4.34 -3.89 2.98; C 1.85 0.67 6.30; C 1.27 -1.66 6.31; Co -0.09 0.91 -6.66; C 0.10 2.42 6.29; C 1.45 2.03 6.29; C -1.07 -2.24 6.30; C 0.29 -2.64 6.32; Si 0.78 -1.32 -6.71; C -2.82 -0.50 6.29; C -2.23 1.84 6.29; C 3.20 0.27 6.28; C -3.21 0.86 6.30; C 2.62 -2.06 6.30; Co 2.10 -4.38 -5.38; Co -2.28 -4.37 -5.38; C 3.60 -1.08 6.28; C -0.30 3.78 6.31; C -2.05 -3.22 6.29; C 2.43 3.00 6.31; Si 0.78 3.05 -6.71; C -3.80 -1.47 6.27; Co -0.09 -3.46 -6.66; C -2.63 3.19 6.29; C 4.18 1.25 6.29; Si -4.41 -4.33 -4.53; C -3.40 -2.83 6.28; Si -3.59 -1.32 -6.71; C -1.65 4.17 6.29; C 3.01 -3.41 6.31; Co -1.36 -1.28 -7.56; C 3.78 2.61 6.30; Si 2.15 0.87 -7.51; Si -2.23 0.87 -7.52; C 2.04 4.36 6.33; C 0.68 4.75 6.34; Co -4.46 0.91 -6.66; Si -3.59 3.05 -6.71; Co 3.01 -1.27 -7.56; Co -1.36 3.10 -7.56; C 4.37 -3.81 6.31; Si 2.15 -3.51 -7.52; Si -2.23 -3.51 -7.52; C 4.77 3.59 6.30; Co 3.01 3.10 -7.56; Co -4.46 -3.46 -6.66; Si -0.04 0.04 -8.90; Co 0.84 -2.19 -8.85; Co 0.84 2.19 -8.85; Co 0.51 0.22 9.49; Si -0.30 -1.95 9.49; Co -3.53 -2.19 -8.85; Co -3.53 2.19 -8.85; Si -0.30 2.42 9.49; Si -0.04 -4.33 -8.90; Si -4.41 0.04 -8.90; Co 2.09 0.02 -9.72; Co -2.28 0.01 -9.72; Si -1.40 -2.13 -9.71; Si -1.40 2.24 -9.72; Si -1.68 0.17 10.08; Si 2.98 -2.13 -9.71; Si 2.98 2.25 -9.71; Si 2.70 0.17 10.08; Si 4.07 -1.93 9.50; Co 0.51 4.60 9.49; Si 4.07 2.44 9.50; Co 1.86 -1.98 10.30; Co 4.89 0.25 9.50; Co 1.86 2.39 10.30; Co -2.52 -1.98 10.31; Si -4.41 -4.33 -8.90; Co 2.09 -4.36 -9.72; Co -2.51 2.40 10.30; Co -2.28 -4.36 -9.72; Si -1.68 4.55 10.07; Si 2.69 4.55 10.08; Co 4.88 4.62 9.49"}, "notes_on_the_results": {"doubts": ["r²SCAN gives CoSi moments here that are probably that functional's error, and which have moved its values at such interfaces by up to about 30%. So the other methods are the better guide.", "In r²SCAN+rVV10, at the interface, the final single point has forces of up to 0.34 eV/Å, so the form may lie somewhat lower.", "In r²SCAN+rVV10, at the interface, the cell without the guest is magnetic, which may be an artefact."]}, "run_times": ["r²SCAN+rVV10 stresses of the perfect crystal, for its lattice, in the DFT code (8 atoms): 21 s on 16 vCPUs (AMD EPYC).", "relaxations with the learned potential PET-MAD, which propose the guest's sites, 3 runs (128 to 156 atoms): 83 to 309 s each on 16 vCPUs (AMD EPYC, Intel Xeon).", "r²SCAN+rVV10 relaxation, 12 runs (128 to 156 atoms): 109 to 697 s each on 8 vCPUs (AMD EPYC, Intel Xeon).", "r²SCAN+rVV10 single point, with a search for lower electronic states, in the DFT code, 3 runs (128 to 156 atoms): 34 to 123 s each on one H200.", "r²SCAN+rVV10 single point, with a search for lower electronic states, in the DFT code, 8 runs (128 to 156 atoms): 502 to 1,025 s each on 16 vCPUs (AMD EPYC, Intel Xeon).", "rev-vdW-DF2 stresses of the perfect crystal, for its lattice, in the DFT code (8 atoms): 12 s on 16 vCPUs (AMD EPYC).", "rev-vdW-DF2 single point, with a search for lower electronic states, in the DFT code, 3 runs (128 to 156 atoms): 267 to 869 s each on 16 vCPUs (AMD EPYC, AMD EPYC 9755).", "rev-vdW-DF2 single point, with a search for lower electronic states, in the DFT code (128 atoms): 22 s on one H100.", "RPBE+D4 stresses of the perfect crystal, for its lattice, in the DFT code (8 atoms): 8 s on 16 vCPUs (AMD EPYC).", "RPBE+D4 single point, with a search for lower electronic states, in the DFT code, 3 runs (128 to 156 atoms): 326 to 2,136 s each on 16 vCPUs (AMD EPYC 9755, Intel Xeon).", "RPBE+D4 single point, with a search for lower electronic states, in the DFT code, 2 runs (128 to 156 atoms): 18 to 23 s each on one H200.", "rev-vdW-DF2 single point, with a search for lower electronic states, in the DFT code, 2 runs (156 atoms): 22 to 27 s each on one H200.", "r²SCAN+rVV10 relaxation (156 atoms): 47 s on one H200.", "r²SCAN+rVV10 relaxation, 3 runs (156 atoms): 1,032 to 1,832 s each on 16 vCPUs (Intel Xeon).", "r²SCAN+rVV10 single point, with a search for lower electronic states, in the DFT code (156 atoms): 785 s on 32 vCPUs (AMD EPYC).", "RPBE+D4 single point, with a search for lower electronic states, in the DFT code (156 atoms): 40 s on one H100."]}